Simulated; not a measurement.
{"title": "Surface group's replacement, on hydroxylated α-Al₂O₃(0001), with 15.3 bridging OH per nm²: EtOH replaces a surface OH with OEt, releasing H₂O", "sort": "surface group's replacement", "process": "Steps of this sort occur in a surface's treatment before or during atomic layer deposition. These molecules and this surface are one of many combinations that were calculated for comparison, and need not be a working process.", "equation": "OH* + EtOH → OEt* + H₂O", "notation": "A star marks what is bound to the surface.", "surface": "hydroxylated α-Al₂O₃(0001), with 15.3 bridging OH per nm²", "molecules": ["EtOH, ethanol", "H₂O, water"], "series": [{"series": "on several surfaces: EtOH replaces a surface OH with OEt, releasing H₂O", "what_changes": "the surface", "here": "hydroxylated α-Al₂O₃(0001), with 15.3 bridging OH per nm²"}, {"series": "on hydroxylated α-Al₂O₃(0001), with 15.3 bridging OH per nm²: HY replaces a surface OH with Y, releasing H₂O", "what_changes": "the molecule HY", "here": "EtOH"}], "method": {"slab": "The slab was cut from the bulk crystal, with 4 Al–O₃–Al layers, of which the lowest is held. Each outer Al was replaced by three H. Its back is bare and relaxed. The cell has r²SCAN+rVV10's own lattice constants. For this record DFT relaxed all but the 35 held atoms of the slab's 154 (Al₄₉H₂₁O₈₄), in a periodic cell of 12.58 by 12.58 Å at 120° (1.37 nm²) that is 25 Å high. Any DFT that went into making the slab beforehand, as for its lattice constants, was done in our DFT code, another plane-wave PAW code.", "dft": "Plane-wave PAW DFT in VASP 6.6.1, with a cutoff of 500 eV, the Γ point alone, Gaussian smearing of 0.01 eV and a dipole correction. Each gas is one molecule in a box, at the same cutoff. The PAW datasets are VASP's Al, C_GW_new, H_GW and O_GW_new, whose projectors are applied in real space on slabs. Structures were converged on r²SCAN+rVV10's own forces, to 0.03 eV/Å unless a doubt says otherwise, by our optimiser, in which a learned potential only chooses the next point. Each energy is then a single point from a fresh start, with its total moment held at a whole number. Where a closed shell on a slab had orbitals that polarise easily, or a narrow gap, a start with opposed moments was tried too, and a triplet if that won, if the gap was narrow or, in r²SCAN+rVV10, if one atom had filled and empty levels close together. A molecule with a small gap was tried at other total moments. Other methods began from r²SCAN+rVV10's moments, and on a slab kept an open shell's total. The lowest state is given, and that search can miss a lower one. The values in HSE06-D3(BJ), rev-vdW-DF2 and RPBE are such single points on r²SCAN+rVV10's structures, and not those methods' own minima or saddles. RPBE has no dispersion term, so can put a state that dispersion binds, as it does a large adsorbed molecule, far too high. Short launches in RPBE start each run, seed its spins, and print the charges of r²SCAN+rVV10's orbitals, which they then hold still. Their energies and forces, of which VASP can warn, aren't used.", "search": "Paths were searched with the potential PET-MAD (PET-MAD-S 1.6, learned from r²SCAN without spin), with D3(BJ) added. From 8 choices of reacting atoms it relaxed 263 poses with the bonds half made, tried to climb from 41 of them to saddles, and drove the bonds from 20 other starts, and found 22 paths, repeats included. The choices were of these sorts: in place of an OH bonded to two Al, with the molecule's hydrogen going straight to the OH; in place of an OH bonded to two Al, with the molecule's proton passed on by an OH bonded to two Al. A second learned potential made 180 further searches for saddles and relaxed 200 poses of the adsorbed gas. 9 of the lowest paths were then tried in DFT. The record gives one that runs downhill from the gas if there is one, and otherwise the lowest, preferring those without side reactions. Each saddle has a negative curvature in DFT, and was followed down on both sides. A lower path, or another reaction altogether, may exist. Any barrier between the gas and the path's start wasn't searched for in DFT.", "zero_point_terms": "They are harmonic, from the vibrations of 16 atoms at and around the reacting bonds, with all the others held. Each is for r²SCAN+rVV10's own states, and needn't suit a method whose value is between others. None is given for a value whose free molecule isn't wholly among those atoms. DFT's are from central differences of 0.03 Å, which soften the turning of an X–H, so that a free H₂'s or HF's reads up to about 200i cm⁻¹. "}, "known_errors": ["This sort of step hasn't been checked against measurements. Where 17 of our saddles' energies from the gas were set against experiments, mostly for small molecules on silicon and metals, r²SCAN+rVV10 was off by 0.38 eV on average (70% of their mean size), and too low in 16. On the same structures the error was 0.30 eV (55%) in rev-vdW-DF2, 0.28 eV (51%) in RPBE. These checks, and any counts of repeated searches, are from calculations in our DFT code, another code. On our DFT code's structures for 81 cases, VASP's barriers and energies differed from that code's by a mean 0.016 eV in r²SCAN+rVV10 (1.4% of their mean size), by 0.009 eV or less in HSE06-D3(BJ) and RPBE (under 1%), and by 0.031 eV in rev-vdW-DF2 (3%). In the 38 quickest of 64 cases that were repeated whole, r²SCAN+rVV10's values differed by a median 0.013 eV (1%). But three of those searches ended with another path or site, and had values up to fourfold, or 1.5 eV, apart.", "In 97 random steps of this kind, searched with one potential, a second search with twice the tries found a path more than 0.1 eV lower, or one with no barrier, in 16, where barriers averaged 0.9 eV. Three slower ones hadn't ended, and neither search can find a mechanism that wasn't among its routes.", "In our DFT code, a finer k-mesh moved barriers and reaction energies by under 0.01 eV on average (under 1%), and by 0.17 eV at most.", "Energies are electronic ones, extrapolated to no smearing, with no zero-point, thermal or entropy terms and no spin–orbit coupling. They hold for this slab and coverage, and the slab's size wasn't varied for this case."], "doubts": ["Some of these results are doubtful; see the notes after them."], "reacting_bonds": {"site_and_mechanism": "in place of an OH bonded to two Al, with the molecule's hydrogen going straight to the OH", "bonds_to_form": ["H163–O128", "Al109–O157"], "bonds_to_break": ["O157–H163"], "bonds_free_to_break_or_stay": ["Al100–O128", "Al109–O128"]}, "outcome": "Two saddles were found on the path.", "values": [{"quantity": "barrier", "definition": "The energy of saddle 1 less that of the adsorbed complex. It's the path's largest rise from a minimum to a later saddle. The path itself starts 0.04 eV above the latter, and no barrier between those two was calculated.", "eV": {"r²SCAN+rVV10": 2.59, "HSE06-D3(BJ)": 2.66, "rev-vdW-DF2": 2.51, "RPBE": 2.78}, "agreement": "The slab's 3 methods with dispersion span 0.15 eV, or 6% of r²SCAN+rVV10's value.", "zero_point_term_to_add_eV": {"r²SCAN+rVV10": -0.07}}, {"quantity": "saddle's energy from the gas", "definition": "The energy of saddle 1 less that of the reactants apart. It's negative where the saddle lies below the gas's level.", "eV": {"r²SCAN+rVV10": 1.8, "HSE06-D3(BJ)": 1.88, "rev-vdW-DF2": 1.76, "RPBE": 2.61}, "agreement": "The slab's 3 methods with dispersion agree on the sign, and span 0.12 eV, or 7% of r²SCAN+rVV10's value. RPBE, without dispersion, has the same sign as r²SCAN+rVV10."}, {"quantity": "reverse barrier, with further reactions", "definition": "The energy of saddle 1 less that of the path's end. It's the largest such rise on the way back from the path's end. It isn't that of the equation as written, since other bonds have changed too (in the path's end, O88–H151 formed, and O128–H151 parted).", "eV": {"r²SCAN+rVV10": 1.48, "HSE06-D3(BJ)": 1.46, "rev-vdW-DF2": 1.47, "RPBE": 1.89}, "agreement": "The slab's 3 methods with dispersion span 0.02 eV, or 1% of r²SCAN+rVV10's value.", "zero_point_term_to_add_eV": {"r²SCAN+rVV10": -0.06}}, {"quantity": "adsorption energy", "definition": "The energy of the adsorbed complex less that of the reactants apart. It's negative where the gas binds, before it reacts. Only places near the reacting sites were searched.", "eV": {"r²SCAN+rVV10": -0.79, "HSE06-D3(BJ)": -0.78, "rev-vdW-DF2": -0.75, "RPBE": -0.18}, "agreement": "The slab's 3 methods with dispersion agree on the sign, and span 0.04 eV, or 5% of r²SCAN+rVV10's value. RPBE, without dispersion, has the same sign as r²SCAN+rVV10."}, {"quantity": "reaction energy", "definition": "The energy of the products apart less that of the reactants apart. It's negative where the step releases energy. The surface after was relaxed from this path's end, and may not be in its lowest form.", "eV": {"r²SCAN+rVV10": 0.24, "HSE06-D3(BJ)": 0.21, "rev-vdW-DF2": 0.27, "RPBE": 0.84}, "agreement": "The slab's 3 methods with dispersion agree on the sign, and span 0.06 eV, or 25% of r²SCAN+rVV10's value. RPBE, without dispersion, has the same sign as r²SCAN+rVV10."}, {"quantity": "reaction energy to the lowest product found", "definition": "The same equation's energy, to the lowest product of a separate search over sites and conformers, which a learned potential proposed and DFT relaxed. No path to that product was calculated. This case's series take this value. Its route or site, before it relaxed: in place of an OH bonded to two Al, with the molecule's hydrogen going straight to the OH. In it Al100 is bonded to O81, O128, O86, O92, O121 and O157; Al110 is bonded to O129, O124, O157, O93, O81 and O89; O157 is bonded to C156, Al110 and Al100.", "eV": {"r²SCAN+rVV10": 0.04, "HSE06-D3(BJ)": 0.02, "rev-vdW-DF2": 0.04, "RPBE": 0.57}, "agreement": "The slab's 3 methods with dispersion agree on the sign, and span 0.02 eV. RPBE, without dispersion, has the same sign as r²SCAN+rVV10."}, {"quantity": "reaction energy before anything leaves, with further reactions", "definition": "The energy of the path's end less that of the reactants apart. It isn't that of the equation as written, since other bonds have changed too (in the path's end, O88–H151 formed, and O128–H151 parted).", "eV": {"r²SCAN+rVV10": 0.31, "HSE06-D3(BJ)": 0.41, "rev-vdW-DF2": 0.29, "RPBE": 0.72}, "agreement": "The slab's 3 methods with dispersion agree on the sign, and span 0.12 eV, or 39% of r²SCAN+rVV10's value. RPBE, without dispersion, has the same sign as r²SCAN+rVV10."}, {"quantity": "desorption energy of what leaves, with further reactions", "definition": "The energy of the products apart less that of the path's end. It includes the surface's relaxation afterwards, and no barrier to it was searched for. It isn't that of the equation as written, since other bonds have changed too (in the path's end, O88–H151 formed, and O128–H151 parted).", "eV": {"r²SCAN+rVV10": -0.07, "HSE06-D3(BJ)": -0.2, "rev-vdW-DF2": -0.02, "RPBE": 0.12}, "agreement": "The slab's 3 methods with dispersion agree on the sign, and span 0.18 eV. RPBE, without dispersion, has the opposite sign to r²SCAN+rVV10.", "zero_point_term_to_add_eV": {"r²SCAN+rVV10": -0.14}}], "notes": ["Where two minima follow each other on the path, the saddle between them wasn't located. They can differ in conformation or in bonding.", "No rate is given, since the barrier or the vibrations that were calculated don't support one.", "HSE06-D3(BJ)'s exact exchange is on VASP's coarser grid (PRECFOCK = Fast). "], "states": {"about": "All of these are r²SCAN+rVV10's, unless a key names another method. An atom's number is its place in the cell, and a bonded neighbour is any atom within about 1.3 times the sum of the covalent radii, which at a saddle can be a mere contact. Energies count from the surface before the step, with any arriving gas far away. An imaginary wavenumber is from DFT's curvature along a direction that the optimiser's model gave, so its size is roughly a lower limit. Stiff vibrations are the harmonic ones above 1300 cm⁻¹, of the atoms around the reacting bonds alone. A slab's gap and edges are those of the whole thin slab at its k-points, surface states and underside included, so they aren't the material's own. Where a molecule has no bound empty level, its LUMO is a state of its box. The dipole is the whole cell's, and is positive where its positive end is on top. Bader's charges are from VASP's smooth valence density, in basins that critic2 found, and in tests lay up to 0.23 e from those of our DFT code (about 6% of Si's, and 10% of H's). ", "in_order": [{"state": "the surface before the step", "is": "a minimum", "lengths_Å": {"Al100–O128": 1.92, "Al109–O128": 1.82}, "stiff_vibrations_per_cm": [3583], "bonded_neighbours_Å": {"Al100": "O92 1.89, O86 1.89, O81 1.89, O128 1.92, O121 1.93, O114 1.94", "Al109": "O128 1.82, O123 1.82, O113 1.83, O92 1.91, O88 1.94, O80 1.95", "O128": "H151 0.97, Al109 1.82, Al100 1.92"}, "bader_charges_e": {"Al100": 2.52, "Al109": 2.51, "O128": -1.53}, "gap_eV": {"r²SCAN+rVV10": 4.97, "HSE06-D3(BJ)": 5.65}, "band_edges_from_the_vacuum_eV": {"r²SCAN+rVV10": {"highest_filled": -5.57, "lowest_empty": -0.6}, "HSE06-D3(BJ)": {"highest_filled": -6.32, "lowest_empty": -0.67}}, "dipole_e_Å": 0.85}, {"state": "the arriving gas", "is": "a molecule of C₂H₆O", "lengths_Å": {"O157–H163": 0.96}, "stiff_vibrations_per_cm": [1324, 3805], "bonded_neighbours_Å": {"O157": "H163 0.96, C156 1.43", "H163": "O157 0.96"}, "bader_charges_e": {"O157": -1.18, "H163": 0.61}, "homo_lumo_gap_eV": {"r²SCAN+rVV10": 6.29, "HSE06-D3(BJ)": 6.94}}, {"state": "the adsorbed complex", "is": "a minimum off the path, the lowest that was found with the gas whole, which may lie at another site", "energy_eV": -0.79, "lengths_Å": {"O157–H163": 1.0, "H163–O128": 1.64, "O157–H135": 1.96}, "stiff_vibrations_per_cm": [1508, 3096, 3524], "bonded_neighbours_Å": {"O128": "H151 0.98, Al109 1.83, Al100 1.96", "H135": "O114 0.97", "O157": "H163 1.00, C156 1.42", "H163": "O157 1.00"}, "bader_charges_e": {"O128": -1.51, "H135": 0.66, "O157": -1.25, "H163": 0.67, "sum over the atoms from the gas": -0.02}, "gap_eV": {"r²SCAN+rVV10": 4.99, "HSE06-D3(BJ)": 5.66}, "dipole_e_Å": 0.84}, {"state": "the path's start", "is": "a minimum", "energy_eV": -0.76, "lengths_Å": {"H163–O128": 1.64, "Al109–O157": 3.99, "O157–H163": 1.0, "Al100–O128": 1.96, "Al109–O128": 1.83}}, {"state": "intermediate 1", "is": "a minimum", "energy_eV": -0.65, "lengths_Å": {"H163–O128": 1.79, "Al109–O157": 3.45, "O157–H163": 0.98, "Al100–O128": 1.92, "Al109–O128": 1.83}}, {"state": "saddle 1", "is": "a saddle", "energy_eV": 1.8, "lengths_Å": {"H163–O128": 1.0, "Al109–O157": 1.85, "O157–H163": 1.67, "Al100–O128": 2.04, "Al109–O128": 1.84}, "angles_deg": {"O157–H163–O128": 117, "Al100–O128–H163": 118, "Al109–O128–H163": 90, "H163–O157–Al109": 73, "O128–Al109–O157": 78}, "stiff_vibrations_per_cm": [1632, 2535, 3116], "bonded_neighbours_Å": {"Al100": "O92 1.82, O86 1.83, O81 1.87, O121 1.94, O114 2.00, O128 2.04", "Al109": "O113 1.74, O123 1.75, O128 1.84, O157 1.85", "O128": "H163 1.00, H151 1.04, Al109 1.84, Al100 2.04", "O157": "C156 1.40, Al109 1.85", "H163": "O128 1.00"}, "bader_charges_e": {"Al100": 2.51, "Al109": 2.51, "O128": -1.49, "O157": -1.37, "H163": 0.7}, "gap_eV": {"r²SCAN+rVV10": 4.79, "HSE06-D3(BJ)": 5.49}, "dipole_e_Å": 0.69, "other_bonds_since_the_reactants": "O80–Al109, O88–Al109 and O92–Al109 parted"}, {"state": "intermediate 2", "is": "a minimum", "energy_eV": 1.26, "lengths_Å": {"H163–O128": 0.99, "Al109–O157": 1.71, "O157–H163": 3.23, "Al100–O128": 2.58, "Al109–O128": 1.81}, "other_bonds_since_the_reactants": "O80–Al109, O88–Al109 and O92–Al109 parted"}, {"state": "saddle 2", "is": "a saddle", "energy_eV": 1.39, "lengths_Å": {"H163–O128": 0.98, "Al109–O157": 1.71, "O157–H163": 2.91, "Al100–O128": 2.22, "Al109–O128": 1.85}, "angles_deg": {"O157–H163–O128": 75, "Al100–O128–H163": 96, "Al109–O128–H163": 122, "H163–O157–Al109": 59, "O128–Al109–O157": 104}, "imaginary_wavenumber_per_cm": 540, "stiff_vibrations_per_cm": [1526, 3000, 3508], "bonded_neighbours_Å": {"Al100": "O92 1.76, O86 1.84, O81 1.87, O121 1.95, O114 2.01, O128 2.22", "Al109": "O157 1.71, O113 1.73, O123 1.74, O128 1.85", "O128": "H163 0.98, H151 1.01, Al109 1.85, Al100 2.22", "O157": "C156 1.41, Al109 1.71", "H163": "O128 0.98"}, "bader_charges_e": {"Al100": 2.51, "Al109": 2.48, "O128": -1.49, "O157": -1.4, "H163": 0.72}, "gap_eV": {"r²SCAN+rVV10": 4.49, "HSE06-D3(BJ)": 5.23}, "dipole_e_Å": 0.8, "other_bonds_since_the_reactants": "O80–Al109, O88–Al109 and O92–Al109 parted"}, {"state": "intermediate 3", "is": "a minimum", "energy_eV": 0.3, "lengths_Å": {"H163–O128": 0.98, "Al109–O157": 1.71, "O157–H163": 3.2, "Al100–O128": 1.97, "Al109–O128": 1.77}, "other_bonds_since_the_reactants": "O88–H151 formed, and O80–Al109, O88–Al109, O92–Al109 and O128–H151 parted"}, {"state": "the path's end", "is": "a minimum", "energy_eV": 0.31, "lengths_Å": {"H163–O128": 0.98, "Al109–O157": 1.71, "O157–H163": 3.23, "Al100–O128": 1.99, "Al109–O128": 1.77}, "stiff_vibrations_per_cm": [3182, 3406], "bonded_neighbours_Å": {"Al100": "O92 1.79, O86 1.90, O81 1.91, O121 1.94, O114 1.97, O128 1.99", "Al109": "O157 1.71, O113 1.75, O123 1.77, O128 1.77", "O128": "H163 0.98, Al109 1.77, Al100 1.99", "O157": "C156 1.40, Al109 1.71", "H163": "O128 0.98"}, "bader_charges_e": {"Al100": 2.52, "Al109": 2.48, "O128": -1.52, "O157": -1.4, "H163": 0.69}, "gap_eV": {"r²SCAN+rVV10": 4.59, "HSE06-D3(BJ)": 5.33}, "dipole_e_Å": 0.66, "other_bonds_since_the_reactants": "O88–H151 formed, and O80–Al109, O88–Al109, O92–Al109 and O128–H151 parted"}, {"state": "the surface after the step", "is": "a minimum", "lengths_Å": {"Al109–O157": 1.82}, "bonded_neighbours_Å": {"Al100": "O92 1.88, O86 1.89, O81 1.89, O114 1.91, O121 1.92, O157 1.96", "Al109": "O113 1.81, O123 1.81, O157 1.82, O92 1.91, O88 1.93, O80 1.95", "O157": "C156 1.41, Al109 1.82, Al100 1.96"}, "bader_charges_e": {"Al100": 2.52, "Al109": 2.51, "O157": -1.4}, "gap_eV": {"r²SCAN+rVV10": 5.06, "HSE06-D3(BJ)": 5.76}, "band_edges_from_the_vacuum_eV": {"r²SCAN+rVV10": {"highest_filled": -5.67, "lowest_empty": -0.61}, "HSE06-D3(BJ)": {"highest_filled": -6.43, "lowest_empty": -0.67}}, "dipole_e_Å": 0.77, "other_bonds_since_the_reactants": "Al100–O157 formed"}, {"state": "the leaving gas", "is": "a molecule of H₂O", "lengths_Å": {"H163–O128": 0.96}, "stiff_vibrations_per_cm": [1636, 3781, 3885], "bonded_neighbours_Å": {"O128": "H151 0.96, H163 0.96", "H163": "O128 0.96"}, "bader_charges_e": {"O128": -1.23, "H163": 0.62}, "homo_lumo_gap_eV": {"r²SCAN+rVV10": 7.2, "HSE06-D3(BJ)": 7.96}}]}, "structures": {"about": "Positions in Å of the reacting groups and the atoms that hold them, with the vacuum along +z. The slab is periodic in its plane, so two bonded atoms may be printed a cell apart. The minima and saddles are r²SCAN+rVV10's.", "the path's start": "O80 3.87 1.68 10.45; O81 2.97 6.34 10.47; O86 0.21 5.63 10.45; O88 4.71 4.07 10.46; O92 2.21 3.59 10.47; Al100 1.78 5.19 11.38; Al109 3.58 3.12 11.70; O113 2.47 2.00 12.62; O114 1.53 6.67 12.57; O121 0.62 4.22 12.56; O123 5.12 2.65 12.56; O128 3.21 4.65 12.62; H151 3.95 5.29 12.61; C155 0.89 3.88 16.80; C156 1.92 3.68 15.72; O157 1.97 4.85 14.91; H158 -0.10 4.04 16.37; H159 1.14 4.76 17.41; H160 0.84 3.01 17.46; H161 2.91 3.49 16.16; H162 1.65 2.81 15.10; H163 2.57 4.68 14.13", "saddle 1": "O80 3.89 1.62 10.43; O81 2.97 6.36 10.45; O86 0.17 5.66 10.45; O88 4.72 4.11 10.49; O92 2.17 3.63 10.51; Al100 1.74 5.23 11.28; Al109 3.59 3.17 12.58; O113 2.35 1.95 12.57; O114 1.59 6.72 12.60; O121 0.65 4.33 12.61; O123 5.22 2.56 12.57; O128 3.28 4.98 12.61; H151 3.95 5.77 12.52; C155 1.57 2.86 15.77; C156 3.04 2.68 15.43; O157 3.45 3.52 14.40; H158 0.93 2.62 14.92; H159 1.38 3.90 16.05; H160 1.28 2.22 16.61; H161 3.64 2.88 16.33; H162 3.23 1.62 15.17; H163 3.06 4.93 13.59", "saddle 2": "O80 3.91 1.61 10.41; O81 2.99 6.33 10.48; O86 0.18 5.66 10.46; O88 4.75 4.15 10.46; O92 2.13 3.62 10.41; Al100 1.77 5.14 11.24; Al109 3.60 3.02 13.38; O113 2.38 1.97 12.74; O114 1.74 6.57 12.65; O121 0.65 4.28 12.58; O123 5.18 2.63 12.76; O128 3.41 4.71 12.66; H151 4.26 4.90 12.16; C155 1.25 3.03 15.98; C156 2.70 2.56 16.00; O157 3.49 3.26 15.07; H158 0.80 2.83 15.01; H159 1.21 4.11 16.17; H160 0.66 2.52 16.75; H161 3.13 2.72 17.00; H162 2.73 1.48 15.81; H163 3.26 5.50 13.23", "the path's end": "O80 3.90 1.63 10.40; O81 2.99 6.33 10.46; O86 0.20 5.63 10.46; O88 4.76 4.15 10.48; O92 2.15 3.62 10.38; Al100 1.81 5.11 11.33; Al109 3.60 3.12 13.39; O113 2.42 1.99 12.76; O114 1.57 6.62 12.58; O121 0.62 4.22 12.59; O123 5.20 2.68 12.76; O128 3.29 4.66 12.58; H151 4.14 4.25 11.25; C155 1.33 2.93 16.02; C156 2.80 2.51 16.01; O157 3.56 3.26 15.10; H158 0.87 2.73 15.05; H159 1.25 4.00 16.24; H160 0.77 2.38 16.78; H161 3.22 2.65 17.02; H162 2.87 1.43 15.80; H163 3.90 5.42 12.73"}, "notes_on_the_results": {"doubts": ["The old group bridged, but at the path's end O157 has no bond to Al100. The new group takes that place only once the old one has gone, as the reaction energy includes.", "What leaves is still bonded at the path's end (Al100–O128), yet its leaving costs little or nothing. The surface's rearrangement afterwards probably hides that cost, so the desorption energy and the largest rise may be far too low.", "By intermediate 3, O88–H151 formed, and O128–H151 parted too. The equation doesn't show that, and the energies include it."]}, "run_times": ["search for the step's paths with the learned potential PET-MAD and D3(BJ) (163 atoms): 10,867 s on 16 vCPUs (AMD EPYC).", "first guesses at the step's saddles with the learned potential PET-MAD and D3(BJ) (163 atoms): 613 s on 16 vCPUs (AMD EPYC).", "searches for saddles and their ends with a learned potential, and not DFT, 3 runs (163 atoms): 34 to 412 s each on one shared H100.", "turning groups about their bonds, with no energies: 3 s on 4 vCPUs (AMD EPYC).", "relaxations with a learned potential, and not DFT, 2 runs (160 to 163 atoms): 23 to 36 s each on one shared H100.", "checks of the proposed structures with the learned potential PET-MAD and D3(BJ), 2 runs (163 atoms): 34 to 150 s each on 8 vCPUs (AMD EPYC, Intel Xeon).", "r²SCAN+rVV10 relaxation in VASP, with the learned potential PET-MAD choosing the steps, 12 runs (154 to 163 atoms): 379 to 1,387 s each on 32 vCPUs (AMD EPYC, Intel Xeon).", "r²SCAN+rVV10 single point in VASP, after a rough start in RPBE, 19 runs (154 to 163 atoms): 267 to 522 s each on 32 vCPUs (AMD EPYC, Intel Xeon).", "r²SCAN+rVV10 relaxation of a molecule in VASP, with the learned potential PET-MAD choosing the steps, 2 runs (3 to 9 atoms): 107 to 250 s each on 8 vCPUs (AMD EPYC, Intel Xeon).", "r²SCAN+rVV10 single point of a molecule in VASP, after a rough start in RPBE, 2 runs (3 to 9 atoms): 108 to 257 s each on 8 vCPUs (AMD EPYC).", "r²SCAN+rVV10 search for saddles and their ends in VASP, with the learned potential PET-MAD choosing the steps (163 atoms): 27,583 s on 32 vCPUs (AMD EPYC).", "search for the lowest product with the learned potential PET-MAD and D3(BJ) (163 atoms): 400 s on 16 vCPUs (AMD EPYC).", "rev-vdW-DF2 single point in VASP, after a rough start in RPBE, 7 runs (154 to 163 atoms): 299 to 591 s each on 16 vCPUs (AMD EPYC).", "RPBE single point in VASP, after a rough start in RPBE, 7 runs (154 to 163 atoms): 199 to 512 s each on 16 vCPUs (AMD EPYC, Intel Xeon).", "HSE06-D3(BJ) single point in VASP, after a rough start in RPBE, 7 runs (154 to 163 atoms): 636 to 1,380 s each on 32 vCPUs (AMD EPYC, Intel Xeon).", "rev-vdW-DF2 single point of a molecule in VASP, after a rough start in RPBE, 2 runs (3 to 9 atoms): 38 to 63 s each on 8 vCPUs (AMD EPYC).", "RPBE single point of a molecule in VASP, after a rough start in RPBE, 2 runs (3 to 9 atoms): 18 to 34 s each on 8 vCPUs (AMD EPYC).", "HSE06-D3(BJ) single point of a molecule in VASP, after a rough start in RPBE, 2 runs (3 to 9 atoms): 26 to 54 s each on 8 vCPUs (AMD EPYC).", "r²SCAN+rVV10 force constants by finite differences in VASP, 6 runs (154 to 163 atoms): 7,753 to 14,126 s each on 32 vCPUs (AMD EPYC, Intel Xeon).", "r²SCAN+rVV10 force constants by finite differences in VASP, 2 runs (3 to 9 atoms): 457 to 735 s each on 8 vCPUs (AMD EPYC)."]}